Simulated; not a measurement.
{"formula": "C7H12O4", "space_group": "C2", "property": "relaxed structure and formation energy", "method": {"name": "r²SCAN+rVV10", "program": "dft", "known_error": "On molecular and organic crystals with hydrogen in our tests, none with a Hubbard U, it put 14 formation energies 0.1 eV per atom below their measured enthalpies, and made volumes 5% too small, on average. Its competing phases and elements may have used any of our builds. Put on one zero, their energies agreed within 0.13 meV per atom in nine of ten, but about one magnetic run in fifty ended in another state."}, "notes": ["The hull is built from a list of measured and predicted phases of these elements, in the same method. Most of those were relaxed by a learned potential and then loosely by DFT, which in a few left the potential's cell as it was.", "The formation energy leaves out zero-point energy, which matters with so much hydrogen.", "The cohesive energy is relative to free atoms, and not to free molecules.", "An organic compound can lie far above the hull and still keep, since its bonds change only over high barriers.", "The groups are judged by their atoms' distances, and leave out bonds to metals.", "A label such as C1 counts that element's sites, in the structure's order.", "The formation energy is relative to graphite, H₂ molecules and O₂ molecules.", "Our list of phases has no other structure of this formula, so none was compared.", "In a crystal of molecules, the gap in r²SCAN+rVV10 was typically 35 to 45% narrower than by G₀W₀ in our tests."], "structure": {"cell": {"a": 15.519, "b": 5.363, "c": 9.408, "beta": 105.7}, "sites": [["C", "4c", 0.0609, 0, 0.341], ["C", "4c", 0.0964, 0.2913, 0.1554], ["C", "4c", 0.1231, 0.4771, 0.7077], ["C", "4c", 0.1334, 0.1561, 0.3022], ["C", "4c", 0.1772, 0.9617, 0.1046], ["C", "4c", 0.1993, 0.6293, 0.6805], ["C", "4c", 0.2087, 0.9948, 0.2718], ["H", "4c", 0.0063, 0.1202, 0.3514], ["H", "4c", 0.0239, 0.313, 0.1269], ["H", "4c", 0.033, 0.8632, 0.2545], ["H", "4c", 0.0601, 0.5754, 0.6609], ["H", "4c", 0.0867, 0.9003, 0.4447], ["H", "4c", 0.1288, 0.4688, 0.1489], ["H", "4c", 0.1192, 0.2952, 0.6546], ["H", "4c", 0.1312, 0.4471, 0.8255], ["H", "4c", 0.1611, 0.2905, 0.3899], ["H", "4c", 0.1888, 0.6591, 0.5622], ["H", "4c", 0.1973, 0.8572, 0.8456], ["H", "4c", 0.2484, 0.642, 0.3022], ["O", "4c", 0.1154, 0.1292, 0.0423], ["O", "4c", 0.2028, 0.8027, 0.0334], ["O", "4c", 0.2028, 0.8714, 0.7445], ["O", "4c", 0.215, 0.7641, 0.3445]], "relaxed_in": "r²SCAN+rVV10", "before_relaxation": {"source": "a measured one from the Crystallography Open Database", "space_group": "C2", "cell": {"a": 15.783, "b": 5.458, "c": 9.586, "beta": 104.97}, "sites": [["C", "4c", 0.0626, 0, 0.345], ["C", "4c", 0.0953, 0.2828, 0.1578], ["C", "4c", 0.1279, 0.4826, 0.7158], ["C", "4c", 0.1326, 0.1526, 0.302], ["C", "4c", 0.1759, 0.9617, 0.1063], ["C", "4c", 0.2033, 0.6283, 0.6853], ["C", "4c", 0.207, 0.9964, 0.2709], ["H", "4c", 0.014, 0.106, 0.351], ["H", "4c", 0.0312, 0.3058, 0.1405], ["H", "4c", 0.041, 0.873, 0.272], ["H", "4c", 0.0728, 0.572, 0.678], ["H", "4c", 0.0877, 0.923, 0.439], ["H", "4c", 0.1231, 0.4454, 0.1578], ["H", "4c", 0.124, 0.322, 0.669], ["H", "4c", 0.138, 0.46, 0.8203], ["H", "4c", 0.1575, 0.2756, 0.379], ["H", "4c", 0.189, 0.6532, 0.5785], ["H", "4c", 0.202, 0.8557, 0.834], ["H", "4c", 0.242, 0.67, 0.304], ["O", "4c", 0.1146, 0.1267, 0.0472], ["O", "4c", 0.2014, 0.8072, 0.0369], ["O", "4c", 0.2085, 0.8676, 0.7497], ["O", "4c", 0.2138, 0.7689, 0.3428]]}}, "values": {"formation_energy_eV_per_atom": -0.451, "energy_above_hull_meV_per_atom": 162, "cohesive_energy_eV_per_atom": 4.51, "band_gap_eV": 4.54, "gap_is_direct": false, "least_direct_gap_eV": 4.58, "density_g_per_cm3": 1.41, "volume_Å3_per_atom": 8.19, "magnetic_order": "none", "covalent_groups_of_non_metals_per_formula_unit": {"C7H12O4": 1}, "dimensions_of_bonding": 0, "is_polar": true, "nearest_neighbours_Å": {"H–O": 0.98, "C–H": 1.09, "C–O": 1.22}, "neighbours": {"C1 and C3": "3 H at 1.09 Å and 1 C at 1.52 Å", "C2": "2 H at 1.09 Å (111° apart), 1 O at 1.46 Å and 1 C at 1.53 Å (O–C–C 106°)", "C4": "1 H at 1.09 Å and 3 C (1 at 1.52, 1 at 1.53 and 1 at 1.54 Å)", "C5": "2 O at 1.22 and 1.33 Å (122° apart) and 1 C at 1.53 Å", "C6": "1 H at 1.09 Å, 1 O at 1.43 Å and 2 C at 1.52 and 1.55 Å", "C7": "1 O at 1.40 Å and 3 C (1 at 1.53, 1 at 1.54 and 1 at 1.55 Å)", "H1, H2, H3, H4, H5, H6, H7, H8, H9 and H10": "1 C at 1.09 Å", "H11": "1 O at 0.98 Å, facing 1 O at 1.77 Å (O–H···O 171°)", "H12": "1 O at 0.98 Å, facing 1 O at 1.75 Å (O–H···O 165°)", "O1": "2 C at 1.33 and 1.46 Å (110° apart)", "O2": "1 C at 1.22 Å", "O3 and O4": "1 H at 0.98 Å and 1 C at 1.40 to 1.43 Å"}, "lowest_mixture_of_other_formulas": [{"formula": "H2O", "space_group": "R-3", "share_of_atoms": 0.522, "formation_energy_eV_per_atom": -1.067, "structure_is_from": "the Materials Project"}, {"formula": "C", "share_of_atoms": 0.261}, {"formula": "CH4", "space_group": "I-43m", "share_of_atoms": 0.217, "formation_energy_eV_per_atom": -0.258, "structure_is_from": "the Materials Project"}], "energy_above_that_mixture_meV_per_atom": 162}, "measured": ["Measured at 173 K: a = 15.783 Å, b = 5.458 Å, c = 9.586 Å and β = 104.97° (Kopf and Schulz, Acta Crystallographica, Section C: Crystal Structure Communications, 1995; COD 2002905). The relaxed volume is 5.5% smaller. In the measured cell, the relaxed fractional coordinates put every atom but H within 0.10 Å of its measured place, and every H within 0.23 Å. A measured place of H is often rough, above all where it was found with X-rays, which hardly see H and put it too near the atom that it is bonded to.", "Measured: volume 8.67 Å³/atom (173 K, diffraction)."], "notes_on_the_results": {"notes": ["DFT reaches this structure both by itself and after a learned potential has taken the relaxation's first steps. No distortion of lower symmetry was looked for, except any that an order of spins or orbitals brings, so the crystal may be unstable against one.", "Its volume ends 5% smaller than in the measured structure from which it began. The calculation leaves out thermal and zero-point expansion.", "The strongest bonds, judged by their lengths, form separate C₇H₁₂O₄ groups, and the shortest contact between those is H–O at 1.75 Å. Between atoms other than H it is O–O at 2.71 Å.", "No moments survive from a start with parallel spins.", "The band gap is indirect, from Γ to the zone-boundary point k = (1, 0, 0). The least direct gap lies at a point near k = (0.69, 0, −0.03). Here k is in the reciprocal axes of the conventional cell."]}, "run_times": {"relaxation_and_ground_state": ["The learned potential PET-MAD, first guess at the structure, which DFT may not use (46 atoms): 20 s on 4 vCPUs (Intel Xeon).", "r²SCAN+rVV10 single point, 2 runs (46 atoms, 30 k-points, spin-polarised): 12 to 13 s each on 16 vCPUs (AMD EPYC).", "r²SCAN+rVV10 relaxation, 4 runs (46 atoms): from 10 s (16 k-points, 6 steps) to 28 s (30 k-points, 14 steps) on 16 vCPUs (AMD EPYC), summing to 70 s.", "r²SCAN+rVV10 single point with band energies, 2 runs (46 atoms, 30 k-points): 12 s (bands at 20 k-points) and 18 s (bands at 65 k-points) on 16 vCPUs (AMD EPYC).", "Together these used 35 vCPU-minutes."]}}